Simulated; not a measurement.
{"formula": "Ca2RuO4", "space_group": "P2_1/c", "property": "surface energy and work function", "of": {"face": "(0 1 0)", "termination": "O, with O at 0.77 Å and Ca2Ru at 1.06 Å beneath it as cut"}, "method": {"name": "r²SCAN on a slab", "program": "dft", "known_error": "In our r²SCAN tests on four faces of Fe and Ni, work functions were 0.25 to 1.0 eV too low, and Fe's mean surface energy matched measurement; other magnets' are untested."}, "notes": ["The slab was started in the crystal's magnetic order, and no other was tried at the face.", "The surface stress is rough: in our test on one face of a metal, it went from 0.8 to 1.9 N/m with the mesh and the thickness.", "The moments are sizes, for each element's outermost atoms, however deep those lie. Each is within a sphere whose radius is about 0.4 of its atom's shortest bond, so a change in that bond at the face changes the value by that alone.", "The cut breaks 12.3 Ca–O (2.35 to 2.74 Å) and 6.1 Ru–O (1.96 Å) bonds per nm², besides 6.1 Ca–O (3.08 Å) contacts, for the two new faces together.", "The slab is bare and stoichiometric. A learned potential (PET-OMat) chose its cut and starting positions, from which r²SCAN relaxed it. A reconstruction may have been missed, and no other thickness was tried.", "The remaining notes are on the crystal's structure and ground state.", "Without a U, r²SCAN can turn an insulating oxide or halide with moments into a metal.", "r²SCAN can give a metal moments that are too large, or that the real one lacks, and can choose the wrong order."], "caution": "The crystal's structure or ground state is in some doubt; see the notes after the results.", "structure": {"cell": {"a": 6.587, "b": 5.392, "c": 5.359, "beta": 112.57}, "sites": [["Ca", "4e", 0.3018, 0.0145, 0.6794], ["Ru", "2a", 0, 0, 0], ["O", "4e", 0.04, 0.6962, 0.8229], ["O", "4e", 0.3313, 0.0541, 0.1442]], "relaxed_in": "r²SCAN", "starting_structure": "a calculated one from the Materials Project", "slab": {"atoms": 112, "thickness_A": 10.8, "surface_cell": {"a": 6.71, "b": 19.57, "gamma": 83.1}}}, "values": {"surface_energy_J_per_m2": 1.13, "work_function_eV": 4.06, "tensile_surface_stress_averaged_over_directions_N_per_m": -0.7, "outer_atoms_move_out_from_slab_middle_A": {"O": -0.07}, "moment_within_spheres_of_topmost_atoms_μB": {"Ru": 1.02}, "their_moment_within_spheres_in_the_crystal_μB": {"Ru": 1.12}}, "ground_state": {"method": "r²SCAN", "program": "dft", "energy_above_hull_meV_per_atom": 24, "magnetic_order": "ferromagnetic"}, "notes_on_the_results": {"notes": ["The remaining notes are on the crystal's structure and ground state.", "The crystal's relaxation began in space group Cmce with 14 atoms in the primitive cell, and didn't keep that symmetry.", "The gap depends on the magnetic order: on the k-points of the final runs in r²SCAN, an order with opposed spins at +6.4 meV per Ru has a gap of about 0.6 eV, where the given order has none.", "The ground state leaves out spin–orbit coupling, which is strong on Ru, and can change or remove the moments, and with them the order and any gap."]}, "run_times": {"this_property": ["The learned potential PET-OMat, first guess at the structure, which DFT may not use (56 atoms): 6 s on 4 vCPUs (AMD EPYC).", "The learned potential PET-OMat, screening and relaxations of candidate slabs, 5 runs: from 14 s (at most 96 atoms) to 4.0 min (at most 163 atoms, 3 faces) on 16 vCPUs (AMD EPYC), summing to 9.6 min.", "r²SCAN relaxation in a fixed cell, 4 runs (spin-polarised, cell with vacuum): from 3.0 min (56 atoms, 30 k-points, 8 steps) to 8.5 min (112 atoms, 12 k-points, 6 steps) on 16 vCPUs (AMD EPYC), summing to 24 min.", "r²SCAN single point, 5 runs (spin-polarised): from 3.5 min (56 atoms, 72 k-points, cell with vacuum) to 8.0 min (56 atoms, 360 k-points) on 16 vCPUs (AMD EPYC), summing to 24 min.", "r²SCAN single point (112 atoms, 27 k-points, spin-polarised, cell with vacuum): 5.4 min on 32 vCPUs (AMD EPYC).", "Together these used 18 vCPU-hours.", "These runs were for 3 cuts of its faces together."]}}